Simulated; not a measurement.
{"formula": "CoNi6Sn", "space_group": "P-6m2", "property": "orbital make-up of the electronic states", "method": {"name": "r²SCAN, with Löwdin's projections of the states", "program": "our DFT code", "known_error": "In our tests on 61 crystals, our DFT code and VASP agreed within 0.05 eV on a centre and 1 point on a share nine times in ten, but another choice of orbitals often changes a share by 10 to 60% of itself, and typically moves a centre by 0.1 eV, or by 0.3 for an early metal's d and 0.7 for a metal's p."}, "notes": ["Our DFT code projects the states on free atoms' orbitals, made orthogonal by Löwdin's method, and our own script averages over energy, so counts and shares are approximate.", "A shell's centre is the mean energy of the middle 80% of its filled states, over all its element's atoms, and its marks are the means around their 10% and 90% points. Its count includes its share of the bonds, so a formally empty shell has one too.", "Energies are from the Fermi level, and states are counted down to −12 eV, or −17 for Sn 5s and Sn 5p. A shell may have gaps between its marks, so its centre is a mean and needn't be a level. Weight in a distant band can pull a mark far out, and the centre too.", "Densities of states are of both spins, and are converged to about 5%, except beside narrow peaks and in dips. Those at the Fermi level are averaged over about 0.1 eV, so beside a steep edge they take in its tail.", "The rest of the states lies in shells that aren't named, such as most elements' outer s, or in no orbital, as between the atoms. Most metals' empty p shells aren't projected on, so their neighbours' counts and shares take in part of that weight.", "These states are calculated without spin–orbit coupling, which would split Sn 5p.", "The remaining notes are on the crystal's structure and ground state.", "r²SCAN puts the magnetic metals Cr, Fe and Co too low in energy beside many of their compounds, so one that has been made can seem unstable, most of all where that element is among its competing phases.", "r²SCAN can give a metal moments that are too large, or that the real one lacks, and can choose the wrong order."], "structure": {"cell": {"a": 5.094, "c": 4.144}, "sites": [["Co", "1a", 0, 0, 0], ["Ni", "3j", 0.5093, 0.4907, 0], ["Ni", "3k", 0.8351, 0.1649, 0.5], ["Sn", "1d", "1/3", "2/3", 0.5]], "relaxed_in": "r²SCAN", "starting_structure": "a calculated one from the Open Quantum Materials Database"}, "values": {"filled_shells": {"Co 3d": {"electrons_per_atom": 7.6, "centre_eV": -2.98, "lower_mark_eV": -4.7, "upper_mark_eV": -0.8}, "Ni 3d": {"electrons_per_atom": 8.9, "centre_eV": -2.14, "lower_mark_eV": -4.0, "upper_mark_eV": -0.8}, "Sn 5s": {"electrons_per_atom": 1.4, "centre_eV": -9.07, "lower_mark_eV": -10.7, "upper_mark_eV": -3.6}, "Sn 5p": {"electrons_per_atom": 3.2, "centre_eV": -4.82, "lower_mark_eV": -7.1, "upper_mark_eV": -1.8}}, "states_at_the_fermi_level_per_eV_per_atom": 1.08, "mean_states_per_eV_per_atom_in_ranges_from_the_fermi_level": {"−1.5 to 0 eV": 1.77, "−0.3 to 0 eV": 0.92, "0 to 0.3 eV": 0.99, "0 to 1.5 eV": 0.65}, "shares_at_the_fermi_level_percent": {"Ni 3d": 78, "Co 3d": 13, "Sn 5p": 3, "the rest": 5}, "states_at_the_fermi_level_per_eV_per_atom_of_its_element": {"Co 3d": 1.16, "Ni 3d": 1.12, "Sn 5s": 0.035, "Sn 5p": 0.26}}, "ground_state": {"method": "r²SCAN", "program": "our DFT code", "energy_above_hull_meV_per_atom": 85, "magnetic_order": "ferromagnetic"}, "notes_on_the_results": {"notes": ["Within 1.5 eV of the Fermi level the density of states, per eV and atom and averaged over about 0.1 eV, is highest (3.20) at −1.40 eV. It stays above half of that from −2.18 to −0.83 eV, which reaches beyond those 1.5 eV. Within 1.5 eV of the Fermi level it is lowest (0.31) at the upper end of that range."]}, "run_times": {"this_property": ["Our DFT code, r²SCAN single point with density of states (8 atoms, 576 k-points, 3,600-point k-mesh for the density of states, spin-polarised): 1.9 min on 16 vCPUs (Intel Xeon)."]}}